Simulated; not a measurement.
{"material": "amorphous Be₂Y₂O₅ on monolayer WSe₂", "family": "amorphous insulators on monolayer channels", "design": {"channel": "WSe2", "host": "Be", "guest": "Y", "share": 0.5, "nitrogen": 0}, "what": "one periodic stack of amorphous Be₂Y₂O₅ and monolayer WSe₂, with two interfaces", "formula": "Be30W12Y30H8O79Se24", "method": "A stack is periodic, with one perfect trigonal prismatic sheet of 12 formula units between the two faces of a film of the insulator. The film was melted and quenched alone by the learned potential PET-MAD, with every mass set to 25 u, and four hydrogens on each face, which extra anions balance (two H₂O in an oxide). Restraints kept it within 21 Å, the anions apart, and each hydrogen on an anion near its face. That potential, with D3's dispersion, laid the sheet on the film and set the stack's height. Then r²SCAN+rVV10 relaxed its atoms for up to about eight steps at Γ, and r²SCAN at one other k-point lined up the sheet and the film's middle by the potentials at their atoms. The insulator's edges are medians over 6 cells of the glass alone, which PET-MAD quenched and r²SCAN relaxed. They are from PBE0 with 1/ε∞ of exact exchange, in one snapshot of PET-MAD's zero-point and 300 K vibrations. The sheet is cut from the 2H crystal, as r²SCAN+rVV10 relaxes that. Its edges are the free sheet's in HSE06, each moved as spin–orbit coupling moves r²SCAN's. The code is our DFT code, but for the crystal, the spin–orbit shifts and the glass's ε∞, which are VASP's.", "check_against_measurements": {"summary": "This method failed its check, against 20 barriers for holes by photoemission on MoS₂ and WS₂ of one or more layers. A change of insulator was 1.31 eV off (root mean square), where 0.5 was allowed and predicting no change gives 1.28. The values were 1.0 eV off, and the worst, one each of TiO₂ and ZnO, 2.5 eV. Three changes of channel on silica were 0.95 eV off, against 0.57. Six conduction edges by internal photoemission were from 0.4 eV too low to 1.4 eV too high. These figures are from before hydrogen was tethered to the anions in the melt. The channel's gap, which the barrier for electrons subtracts, is unchecked, as are the density, the permittivity and the bonds.", "properties": {}}, "caveats": ["The barriers rest on the dipoles of the film's faces, which the potential and the assumed amount of hydrogen set, and the standard errors leave that out. The potential feels no long-range field, and nothing keeps a film unpolarised. So a stack's barriers are for the film's middle, between faces whose own can differ by 2 eV. An insulator that is grown on a sheet may meet it quite differently, and its screening of the sheet's gap isn't included.", "A stack has a gap if r²SCAN gives it over 0.3 eV at its one k-point. The others are averaged in, and the mean is unsound if they are the majority.", "By our own rule, a cell is partly crystallised if its cations' strongest Bragg peak is over half a perfect crystal's. Glassy ones have 0.15 to 0.4 of it, and some lie between.", "The hybrid's gaps of these glasses can miss those of real films by about 2 eV either way. Silica's is 9.9 eV against a measured 8.9 (Afanas'ev and Stesmans, 2000).", "The quick quench leaves defects in some films, such as molecules of water, or silicon with under four anions."], "this_stack": {"electron_barrier_ev": 2.401, "hole_barrier_ev": 2.414, "r2scan_gap_at_one_k_point_ev": 2.207}, "mean_of_all_stacks": {"electron_barrier_ev": 2.853, "hole_barrier_ev": 1.963, "percent_with_a_gap": 100.0}, "partly_crystallised": false, "strongest_bragg_peak_of_the_cations": 0.167, "closest_pair_across_without_hydrogen": {"atoms": "Se–O", "angstrom": 2.98}, "hydrogens_on_no_anion": 0, "oxygens_with_two_or_more_hydrogens": 1, "quench_ps": 14.7, "structure_from_learned_potential": {"lattice_angstrom": [[11.424, 0.0, 0.0], [-5.712, 9.894, 0.0], [0.0, 0.0, 23.213]], "sites_fractional": [["W", 0.1738, 0.6792, 0.0646], ["Se", 0.8391, 0.3457, 0.9936], ["Se", 0.8405, 0.3463, 0.1357], ["W", 0.3388, 0.0118, 0.0651], ["Se", 0.0073, 0.678, 0.9923], ["Se", 0.0069, 0.6808, 0.1351], ["W", 0.1736, 0.1779, 0.063], ["Se", 0.8397, 0.8439, 0.9925], ["Se", 0.842, 0.8451, 0.1338], ["W", 0.3399, 0.513, 0.0639], ["Se", 0.0069, 0.1795, 0.9917], ["Se", 0.0077, 0.1778, 0.1348], ["W", 0.5064, 0.846, 0.0649], ["Se", 0.1727, 0.5124, 0.9926], ["Se", 0.1726, 0.5115, 0.136], ["W", 0.5071, 0.3471, 0.064], ["Se", 0.1753, 0.0124, 0.9914], ["Se", 0.172, 0.0128, 0.136], ["W", 0.6726, 0.6774, 0.0637], ["Se", 0.3406, 0.3469, 0.992], ["Se", 0.339, 0.3454, 0.1345], ["W", 0.8412, 0.0126, 0.0635], ["Se", 0.5064, 0.6799, 0.9926], ["Se", 0.5072, 0.6791, 0.1358], ["W", 0.6732, 0.1799, 0.0648], ["Se", 0.34, 0.8454, 0.9936], ["Se", 0.3396, 0.8457, 0.137], ["W", 0.8388, 0.5126, 0.0641], ["Se", 0.5061, 0.179, 0.9938], ["Se", 0.5064, 0.1805, 0.1365], ["W", 0.0088, 0.8467, 0.063], ["Se", 0.6728, 0.5117, 0.9916], ["Se", 0.6732, 0.5126, 0.136], ["W", 0.0067, 0.3453, 0.0643], ["Se", 0.6727, 0.0125, 0.9929], ["Se", 0.6752, 0.014, 0.1352], ["Be", 0.2216, 0.9547, 0.3714], ["Be", 0.9388, 0.4703, 0.8687], ["Y", 0.8987, 0.4542, 0.672], ["O", 0.9419, 0.2497, 0.2461], ["O", 0.1054, 0.7938, 0.3441], ["Y", 0.6706, 0.7679, 0.7909], ["Y", 0.8156, 0.0319, 0.6934], ["O", 0.6696, 0.9756, 0.7731], ["O", 0.9917, 0.8365, 0.5005], ["Be", 0.8748, 0.9128, 0.2802], ["Be", 0.5521, 0.3541, 0.4217], ["O", 0.5826, 0.573, 0.5508], ["O", 0.1987, 0.763, 0.5221], ["O", 0.0405, 0.0919, 0.562], ["Y", 0.3761, 0.4307, 0.7684], ["Y", 0.5026, 0.2219, 0.2939], ["O", 0.1102, 0.1146, 0.6729], ["O", 0.3154, 0.5686, 0.6223], ["O", 0.1091, 0.9061, 0.6274], ["O", 0.8973, 0.1086, 0.4721], ["O", 0.8613, 0.3156, 0.4236], ["O", 0.5801, 0.2064, 0.7769], ["O", 0.3169, 0.2361, 0.2694], ["O", 0.6163, 0.2842, 0.3828], ["Y", 0.7858, 0.2056, 0.8006], ["Be", 0.1871, 0.0323, 0.6832], ["Y", 0.1281, 0.2634, 0.2853], ["O", 0.8649, 0.6823, 0.3911], ["Y", 0.2562, 0.6593, 0.7831], ["O", 0.4804, 0.0292, 0.8707], ["Be", 0.7826, 0.1467, 0.4394], ["O", 0.1403, 0.9423, 0.741], ["O", 0.3786, 0.7956, 0.319], ["O", 0.9325, 0.4025, 0.7609], ["Be", 0.5733, 0.6955, 0.5182], ["O", 0.5933, 0.184, 0.5919], ["Y", 0.0881, 0.3836, 0.4162], ["O", 0.2588, 0.8319, 0.8346], ["Y", 0.7437, 0.6124, 0.477], ["Be", 0.8894, 0.8049, 0.8632], ["O", 0.425, 0.8647, 0.4635], ["O", 0.4505, 0.6501, 0.7856], ["O", 0.3316, 0.4742, 0.2634], ["Be", 0.6913, 0.5123, 0.7312], ["O", 0.3488, 0.0859, 0.6795], ["O", 0.7094, 0.7932, 0.4802], ["O", 0.9443, 0.3357, 0.8738], ["Be", 0.1727, 0.546, 0.6513], ["Y", 0.1842, 0.0494, 0.5048], ["O", 0.7218, 0.0422, 0.6067], ["O", 0.8683, 0.9024, 0.7485], ["O", 0.3969, 0.4051, 0.6763], ["O", 0.0798, 0.5504, 0.5968], ["O", 0.3762, 0.0359, 0.5239], ["Y", 0.4423, 0.7376, 0.4013], ["O", 0.0679, 0.4166, 0.3254], ["Y", 0.7539, 0.099, 0.2861], ["O", 0.6325, 0.7698, 0.362], ["Be", 0.4296, 0.9469, 0.3067], ["Be", 0.408, 0.3895, 0.2667], ["Be", 0.7236, 0.182, 0.6195], ["O", 0.1535, 0.0526, 0.3835], ["O", 0.0448, 0.6049, 0.8359], ["O", 0.8685, 0.6129, 0.633], ["Be", 0.309, 0.8882, 0.4896], ["O", 0.2385, 0.9255, 0.4381], ["O", 0.8638, 0.9359, 0.8594], ["Y", 0.3536, 0.0252, 0.784], ["O", 0.6615, 0.1257, 0.4797], ["O", 0.9563, 0.1831, 0.7631], ["O", 0.5763, 0.5039, 0.4123], ["O", 0.1877, 0.4302, 0.7809], ["O", 0.7312, 0.0578, 0.381], ["Y", 0.5357, 0.6292, 0.6412], ["O", 0.2099, 0.3151, 0.3706], ["O", 0.5965, 0.4526, 0.7935], ["Be", 0.0467, 0.1985, 0.5106], ["O", 0.7588, 0.674, 0.8503], ["O", 0.7359, 0.2003, 0.6924], ["O", 0.0773, 0.3859, 0.6745], ["Y", 0.2841, 0.866, 0.6611], ["O", 0.1741, 0.2293, 0.4704], ["Be", 0.5458, 0.9018, 0.732], ["Be", 0.9135, 0.5202, 0.7901], ["O", 0.6534, 0.3796, 0.6897], ["O", 0.1854, 0.6095, 0.4077], ["Y", 0.0107, 0.7064, 0.5683], ["O", 0.387, 0.2401, 0.4286], ["Y", 0.1671, 0.6395, 0.3129], ["O", 0.4058, 0.8872, 0.7369], ["Y", 0.3363, 0.6924, 0.545], ["Be", 0.5175, 0.2968, 0.7948], ["O", 0.4422, 0.9071, 0.5991], ["Y", 0.4722, 0.2708, 0.6306], ["O", 0.1741, 0.6559, 0.6966], ["Be", 0.4853, 0.0459, 0.5662], ["Y", 0.7567, 0.3278, 0.5119], ["O", 0.7598, 0.9169, 0.246], ["O", 0.3708, 0.0238, 0.3434], ["O", 0.5451, 0.0551, 0.2697], ["O", 0.8991, 0.5565, 0.4977], ["O", 0.8564, 0.3193, 0.5924], ["O", 0.7905, 0.308, 0.3083], ["O", 0.082, 0.343, 0.5388], ["O", 0.5581, 0.4417, 0.2777], ["O", 0.9912, 0.5274, 0.254], ["O", 0.95, 0.04, 0.3191], ["Be", 0.0283, 0.0058, 0.6201], ["O", 0.4214, 0.6108, 0.4822], ["Be", 0.2382, 0.216, 0.4064], ["Be", 0.7276, 0.5297, 0.8339], ["O", 0.6734, 0.6407, 0.7126], ["O", 0.5689, 0.7868, 0.5697], ["Y", 0.8181, 0.9348, 0.4004], ["O", 0.8704, 0.9044, 0.6306], ["O", 0.801, 0.4472, 0.8474], ["O", 0.8728, 0.7809, 0.2923], ["O", 0.6031, 0.3744, 0.4904], ["O", 0.0353, 0.8518, 0.8511], ["Y", 0.9117, 0.7693, 0.6955], ["O", 0.3302, 0.266, 0.5674], ["Be", 0.9403, 0.3717, 0.2806], ["Y", 0.6721, 0.6141, 0.3331], ["O", 0.3597, 0.2275, 0.7988], ["O", 0.8546, 0.5813, 0.7479], ["Be", 0.0487, 0.3505, 0.7452], ["Be", 0.9562, 0.7599, 0.3376], ["Be", 0.6447, 0.2524, 0.7167], ["Y", 0.4805, 0.0873, 0.4331], ["O", 0.5865, 0.8437, 0.6792], ["Y", 0.1943, 0.3114, 0.6231], ["Be", 0.1061, 0.7668, 0.8449], ["Y", 0.0624, 0.7135, 0.438], ["Be", 0.0103, 0.3998, 0.5759], ["Be", 0.5773, 0.8996, 0.6149], ["Y", 0.4116, 0.4031, 0.4936], ["Y", 0.8077, 0.9544, 0.5468], ["Y", 0.0442, 0.0402, 0.791], ["Be", 0.7653, 0.3104, 0.3721], ["H", 0.6916, 0.8375, 0.2269], ["H", 0.9277, 0.5409, 0.2324], ["H", 0.0839, 0.0466, 0.3566], ["H", 0.365, 0.5428, 0.2341], ["H", 0.4835, 0.0749, 0.9064], ["H", 0.3992, 0.9365, 0.8729], ["H", 0.8555, 0.9684, 0.8966], ["H", 0.0312, 0.3499, 0.8612]]}, "structure_after_r2scan": {"lattice_angstrom": [[11.424, 0.0, 0.0], [-5.712, 9.894, 0.0], [0.0, 0.0, 23.213]], "sites_fractional": [["W", 0.2259, 0.7154, 0.0664], ["Se", 0.8938, 0.3861, 0.9951], ["Se", 0.8928, 0.3828, 0.1382], ["W", 0.3926, 0.0496, 0.0661], ["Se", 0.0601, 0.7161, 0.9941], ["Se", 0.0609, 0.7182, 0.1385], ["W", 0.2269, 0.2156, 0.0653], ["Se", 0.8937, 0.8823, 0.9952], ["Se", 0.8959, 0.884, 0.1375], ["W", 0.3918, 0.5493, 0.0657], ["Se", 0.0599, 0.2168, 0.9937], ["Se", 0.0619, 0.2166, 0.1381], ["W", 0.5608, 0.8842, 0.0663], ["Se", 0.2254, 0.5493, 0.9938], ["Se", 0.2258, 0.5492, 0.1385], ["W", 0.5609, 0.3848, 0.0659], ["Se", 0.2272, 0.0495, 0.993], ["Se", 0.2271, 0.0504, 0.1383], ["W", 0.7267, 0.7157, 0.0666], ["Se", 0.3937, 0.3838, 0.9935], ["Se", 0.3931, 0.3827, 0.1369], ["W", 0.8939, 0.0509, 0.0664], ["Se", 0.5606, 0.717, 0.9943], ["Se", 0.5581, 0.715, 0.1376], ["W", 0.7267, 0.2176, 0.0658], ["Se", 0.3926, 0.8813, 0.995], ["Se", 0.3932, 0.8831, 0.1384], ["W", 0.893, 0.5511, 0.0668], ["Se", 0.5598, 0.2175, 0.9942], ["Se", 0.5595, 0.2174, 0.1382], ["W", 0.0623, 0.884, 0.0657], ["Se", 0.7275, 0.551, 0.9939], ["Se", 0.7262, 0.5498, 0.1391], ["W", 0.06, 0.3831, 0.0663], ["Se", 0.7271, 0.0505, 0.9939], ["Se", 0.7275, 0.0528, 0.1376], ["Be", 0.2019, 0.9424, 0.3727], ["Be", 0.9292, 0.4569, 0.8672], ["Y", 0.8911, 0.4355, 0.6681], ["O", 0.9335, 0.2451, 0.249], ["O", 0.0974, 0.7861, 0.3475], ["Y", 0.6571, 0.7607, 0.7901], ["Y", 0.7996, 0.0206, 0.6921], ["O", 0.6535, 0.9675, 0.7708], ["O", 0.9475, 0.8261, 0.5073], ["Be", 0.8513, 0.8987, 0.2792], ["Be", 0.533, 0.3457, 0.417], ["O", 0.5646, 0.5593, 0.5467], ["O", 0.1867, 0.7833, 0.5349], ["O", 0.0223, 0.0922, 0.5706], ["Y", 0.3663, 0.4232, 0.7669], ["Y", 0.4828, 0.2055, 0.2953], ["O", 0.0974, 0.1088, 0.6787], ["O", 0.303, 0.5593, 0.6164], ["O", 0.1042, 0.9179, 0.6218], ["O", 0.8755, 0.0862, 0.4756], ["O", 0.8234, 0.2788, 0.4294], ["O", 0.5673, 0.1965, 0.7726], ["O", 0.3008, 0.2251, 0.2725], ["O", 0.5979, 0.2696, 0.3822], ["Y", 0.7728, 0.1992, 0.7985], ["Be", 0.177, 0.0251, 0.6815], ["Y", 0.1168, 0.2611, 0.2917], ["O", 0.8582, 0.696, 0.3912], ["Y", 0.2432, 0.6524, 0.7748], ["O", 0.4619, 0.0262, 0.8685], ["Be", 0.7467, 0.1095, 0.4485], ["O", 0.1263, 0.9306, 0.7374], ["O", 0.3793, 0.7866, 0.3307], ["O", 0.9241, 0.3969, 0.7577], ["Be", 0.5512, 0.6803, 0.5163], ["O", 0.5939, 0.1845, 0.5904], ["Y", 0.0526, 0.3688, 0.4231], ["O", 0.2486, 0.8196, 0.8291], ["Y", 0.7179, 0.6007, 0.4741], ["Be", 0.8823, 0.7999, 0.8589], ["O", 0.394, 0.852, 0.4652], ["O", 0.4374, 0.6439, 0.7791], ["O", 0.3205, 0.4592, 0.2653], ["Be", 0.6725, 0.5003, 0.7289], ["O", 0.338, 0.0804, 0.6761], ["O", 0.6799, 0.7808, 0.4731], ["O", 0.9375, 0.3233, 0.8707], ["Be", 0.1624, 0.5415, 0.6436], ["Y", 0.1669, 0.0275, 0.5253], ["O", 0.7165, 0.0319, 0.6042], ["O", 0.8555, 0.8956, 0.7492], ["O", 0.3849, 0.3957, 0.6745], ["O", 0.0707, 0.5389, 0.5871], ["O", 0.3733, 0.0422, 0.5259], ["Y", 0.5034, 0.7855, 0.4072], ["O", 0.06, 0.41, 0.3303], ["Y", 0.7479, 0.0865, 0.2913], ["O", 0.6561, 0.7729, 0.3525], ["Be", 0.4202, 0.9343, 0.3135], ["Be", 0.3976, 0.3773, 0.266], ["Be", 0.7193, 0.1724, 0.6161], ["O", 0.1218, 0.0284, 0.3761], ["O", 0.0341, 0.5928, 0.8343], ["O", 0.8673, 0.6039, 0.6403], ["Be", 0.2943, 0.8912, 0.4945], ["O", 0.2149, 0.9276, 0.4438], ["O", 0.8609, 0.9332, 0.8579], ["Y", 0.3396, 0.0124, 0.779], ["O", 0.6224, 0.097, 0.4908], ["O", 0.9433, 0.1766, 0.7601], ["O", 0.5685, 0.4966, 0.4054], ["O", 0.1765, 0.4214, 0.7776], ["O", 0.6902, 0.0105, 0.3926], ["Y", 0.52, 0.6209, 0.6396], ["O", 0.1718, 0.2901, 0.3816], ["O", 0.5809, 0.4414, 0.7905], ["Be", 0.0286, 0.1758, 0.5111], ["O", 0.7501, 0.6689, 0.8466], ["O", 0.7299, 0.1956, 0.6891], ["O", 0.067, 0.3821, 0.6713], ["Y", 0.2816, 0.8677, 0.6487], ["O", 0.1472, 0.1741, 0.4743], ["Be", 0.5306, 0.8909, 0.7285], ["Be", 0.902, 0.5078, 0.79], ["O", 0.6429, 0.3722, 0.6864], ["O", 0.1252, 0.5871, 0.4195], ["Y", 0.9838, 0.6915, 0.5692], ["O", 0.369, 0.2352, 0.4204], ["Y", 0.1626, 0.6319, 0.3266], ["O", 0.3913, 0.8787, 0.729], ["Y", 0.3161, 0.6856, 0.5382], ["Be", 0.5033, 0.2858, 0.7915], ["O", 0.4442, 0.9059, 0.5915], ["Y", 0.464, 0.2625, 0.6256], ["O", 0.1631, 0.6536, 0.6868], ["Be", 0.5098, 0.0497, 0.5512], ["Y", 0.7335, 0.3167, 0.5124], ["O", 0.7434, 0.9075, 0.2411], ["O", 0.3518, 0.0084, 0.3462], ["O", 0.5363, 0.0422, 0.2764], ["O", 0.8734, 0.5473, 0.4982], ["O", 0.8521, 0.3077, 0.5868], ["O", 0.7852, 0.2947, 0.3144], ["O", 0.0739, 0.3345, 0.5268], ["O", 0.5482, 0.4258, 0.2742], ["O", 0.9883, 0.5286, 0.2633], ["O", 0.9216, 0.0306, 0.3174], ["Be", 0.0125, 0.0006, 0.6255], ["O", 0.4093, 0.6064, 0.4781], ["Be", 0.205, 0.1846, 0.4095], ["Be", 0.7316, 0.5294, 0.8224], ["O", 0.6604, 0.632, 0.7106], ["O", 0.5608, 0.7753, 0.5681], ["Y", 0.8363, 0.9262, 0.4029], ["O", 0.8585, 0.8888, 0.6341], ["O", 0.7902, 0.431, 0.8458], ["O", 0.8753, 0.7789, 0.2871], ["O", 0.5755, 0.3571, 0.4869], ["O", 0.0273, 0.8408, 0.8481], ["Y", 0.9012, 0.7598, 0.7012], ["O", 0.3141, 0.2587, 0.5667], ["Be", 0.9329, 0.3672, 0.2851], ["Y", 0.6724, 0.6049, 0.3271], ["O", 0.3443, 0.2154, 0.7955], ["O", 0.8293, 0.5707, 0.7565], ["Be", 0.0375, 0.3427, 0.7429], ["Be", 0.9526, 0.7603, 0.3359], ["Be", 0.633, 0.2434, 0.7125], ["Y", 0.4517, 0.0836, 0.4347], ["O", 0.5751, 0.8351, 0.6764], ["Y", 0.1846, 0.3041, 0.6247], ["Be", 0.0961, 0.7547, 0.842], ["Y", 0.0407, 0.7158, 0.4414], ["Be", 0.0023, 0.3901, 0.566], ["Be", 0.5692, 0.8912, 0.6113], ["Y", 0.3833, 0.3852, 0.4889], ["Y", 0.7967, 0.927, 0.5477], ["Y", 0.0385, 0.0428, 0.7856], ["Be", 0.7436, 0.2901, 0.3757], ["H", 0.6625, 0.8272, 0.2294], ["H", 0.9364, 0.5547, 0.2396], ["H", 0.0744, 0.0313, 0.3418], ["H", 0.3632, 0.5509, 0.2521], ["H", 0.4625, 0.0738, 0.903], ["H", 0.3858, 0.9316, 0.8718], ["H", 0.8572, 0.9671, 0.8954], ["H", 0.0225, 0.3386, 0.8547]]}, "definitions": "The barrier for holes is the channel's valence edge less the insulator's, and that for electrons is the insulator's conduction edge less the channel's. By our own rule, the glass's valence edge passes over one filled level for every 20 anions, which in oxides usually puts it 0.2 to 0.7 eV under the highest, and with nitrogen can put it further. Its conduction edge passes over up to as many empty levels that are spread over fewer than ten atoms.", "run_times": ["r²SCAN and HSE06 on the channel in our DFT code, 2 runs (3 to 12 atoms): 24 to 45 s each on 16 vCPUs (AMD EPYC, Intel Xeon).", "melt, quench and vibrations of the glass with PET-MAD, 6 runs (117 atoms): 1,626 to 2,444 s each on 4 vCPUs (AMD EPYC).", "r²SCAN relaxation of the glass in our DFT code, 6 runs (117 atoms): 111 to 686 s each on 16 vCPUs (AMD EPYC, Intel Xeon).", "levels of the glass in our DFT code, once with HSE06 and twice with dielectric-dependent PBE0, 6 runs (117 atoms): 167 to 436 s each on 16 vCPUs (AMD EPYC, Intel Xeon).", "melt and quench of the film with PET-MAD, 16 runs (147 atoms): 973 to 2,232 s each on 4 vCPUs (AMD EPYC, Intel Xeon).", "relaxation of the sheet on the film with PET-MAD and D3, 16 runs (183 atoms): 476 to 751 s each on 4 vCPUs (AMD EPYC).", "r²SCAN+rVV10 relaxation of the stack in our DFT code, 16 runs (183 atoms): 81 to 248 s each on 16 vCPUs (AMD EPYC, Intel Xeon)."]}